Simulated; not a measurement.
{"formula": "C15H10Br4N2", "space_group": "P-1", "property": "refractive index and optical absorption", "method": {"name": "r²SCAN+rVV10 by independent particles, moved to HSE06's gap, without excitons, local fields, phonons or spin–orbit coupling", "program": "dft", "known_error": "In our tests on three crystals of molecules or rare-gas atoms the refractive index was 6 to 9% too high, partly because their relaxed cells are denser than the measured ones."}, "notes": ["Local fields, which are strong in a molecule or a molecular ion, would lower the index most along its bonds, and can halve the birefringence.", "The onsets rest on HSE06's gap, which is too narrow in such crystals, and leave out excitons, which lower a real edge and so take back much of that error, or reverse it. In our two tests, that gap lay 0.3 and 0.4 eV above the measured edge of absorption.", "The remaining notes are on the crystal's structure and ground state.", "In a crystal of molecules, the gap in r²SCAN+rVV10 was typically 35 to 45% narrower than by G₀W₀ in our tests."], "caution": "Some of these results are doubtful; see the notes after them.", "structure": {"cell": {"a": 8.195, "b": 8.548, "c": 12.178, "alpha": 78.08, "beta": 82.19, "gamma": 71.23}, "sites": [["C", "2i", 0.0328, 0.2694, 0.4756], ["C", "2i", 0.04, 0.326, 0.6605], ["C", "2i", 0.0518, 0.6889, 0.4223], ["C", "2i", 0.0637, 0.7512, 0.6138], ["C", "2i", 0.2103, 0.2444, 0.4591], ["C", "2i", 0.2201, 0.2951, 0.6488], ["C", "2i", 0.2277, 0.9694, 0.2025], ["C", "2i", 0.2541, 0.22, 0.0605], ["C", "2i", 0.2568, 0.0527, 0.084], ["C", "2i", 0.273, 0.2989, 0.9505], ["C", "2i", 0.2841, 0.9665, 0.9945], ["C", "2i", 0.3001, 0.2545, 0.5445], ["C", "2i", 0.3009, 0.2165, 0.8577], ["C", "2i", 0.3077, 0.0465, 0.8851], ["C", "2i", 0.316, 0.3013, 0.7406], ["H", "2i", -0.0043, 0.2798, 0.3022], ["H", "2i", 0.0893, -0.0076, 0.226], ["H", "2i", 0.0656, 0.8812, 0.603], ["H", "2i", 0.1976, 0.6718, 0.6102], ["H", "2i", 0.1908, 0.663, 0.4081], ["H", "2i", 0.234, 0.2898, 0.1285], ["H", "2i", 0.2861, 0.834, 0.2126], ["H", "2i", 0.28, 0.214, 0.3802], ["H", "2i", 0.2904, 0.8353, 0.0105], ["H", "2i", 0.2808, 1.017, 0.2615], ["N", "2i", 0.4212, 0.3923, 0.7154], ["N", "2i", 0.4877, 0.5282, 0.3076], ["Br", "2i", 0.0871, 0.6041, 0.2063], ["Br", "2i", 0.2499, 0.5317, 0.9272], ["Br", "2i", 0.3564, 0.9129, 0.7706], ["Br", "2i", 0.4561, 0.8017, 0.4819]], "relaxed_in": "r²SCAN+rVV10", "starting_structure": "a measured one from the Crystallography Open Database"}, "values": {"refractive_index_at_long_wavelengths": 1.87, "electronic_permittivity": 3.51, "refractive_index_at_589_nm": 1.94, "refractive_index_at_589_nm_by_polarisation": {"at 55° from a": 1.79, "at 35° from a": 2.01, "at 14° from c": 2.02}, "birefringence_at_long_wavelengths": 0.204, "birefringence_at_589_nm": 0.231, "abbe_number": 17, "onset_of_direct_absorption_at_1_per_μm_eV": 3.42, "onset_above_band_gap_eV": 0.09, "onset_of_direct_absorption_at_10_per_μm_eV": 4.25, "direct_absorption_at_589_nm_per_μm": 0, "efficiency_of_an_ideal_solar_cell_0.5_μm_thick_by_direct_absorption_percent": 1.0}, "ground_state": {"method": "r²SCAN+rVV10", "program": "dft", "energy_above_hull_meV_per_atom": 356, "magnetic_order": "none"}, "notes_on_the_results": {"notes": ["Every transition is moved up by 0.94 eV, which makes the least direct gap 3.42 eV, as in HSE06. The band gap in HSE06 is 3.33 eV, and without phonons nothing is absorbed between the two.", "The transition across r²SCAN+rVV10's least direct gap, at Γ, is weak: its Kane energy 2|p|²/m is 0.12 eV, as a mean over polarisations. That is summed over the 2 transitions within about 0.03 eV of the lowest. The first transition at that point whose mean Kane energy is 1 eV or more lies 0.87 eV higher.", "Some polarisation reaches 1 per μm at 3.42 eV, but from 3.71 to 4.19 eV none does, and only at 4.22 eV do they all. The first polarisation lies at 34° from a and the last at 37° from a, 6° apart. In between, the strongest absorption falls back to 0.00 per μm, at 3.84 eV.", "Up to 10 eV, the mean ε₂, smoothed by 0.1 eV, has peaks of 0.54 at 3.5 eV, 4.3 at 4.5 eV, 4.6 at 5.5 eV and 3.0 at 8.8 eV.", "A weaker band lies below the main absorption, and the onset at 1 per μm may be either's."]}, "run_times": {"this_property": ["HSE06 single point with band energies (62 atoms, 12 k-points, bands at 6 k-points): 48 s on 32 vCPUs (Intel Xeon).", "r²SCAN+rVV10 single point with independent-particle optics (62 atoms, 24 k-points, 12-point k-mesh for the optics, 282 bands, k·p interpolation between the k-points): 70 s on 16 vCPUs (Intel Xeon).", "r²SCAN+rVV10 single point with independent-particle optics (62 atoms, 24 k-points, 1 k-point for the optics, 85 empty bands): 51 s on 16 vCPUs (Intel Xeon).", "Together these used 58 vCPU-minutes."]}}